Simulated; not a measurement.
{"formula": "Hg(NO3)(OH)", "space_group": "P2_1/c", "property": "point defect", "of": {"defect": "Mg on Hg's site"}, "method": {"name": "r²SCAN+rVV10 supercell at one k-point, searched from several starting structures in PBEsol, corrected for its size, and set against HSE06's band edges", "program": "VASP 6.6.1, with our DFT code for the band edges and the permittivity, and pydefect 0.10.1 for the correction"}, "notes": ["Charges from +2 to −2 were calculated, in a supercell of 84 atoms whose images lie 9.7 Å apart. There, at one mean-value k-point, away from Γ, VASP relaxed 18 defect structures with PBEsol, and then, with r²SCAN+rVV10, the best at each charge that the defect held. A relaxation stops, often at its first step in the second functional, once it is predicted to gain under 4 meV more in the first or 8 meV in the second, and that gain is counted. One that runs out of steps may have up to 50 meV left. The size correction (after Kumagai and Oba) uses a static permittivity of 6.5 to 9.4 by axis.", "An electron that might trap itself beside it wasn't sought. Only the nearest neighbours are listed, so longer bonds may be left out.", "The remaining notes are on the crystal's structure and ground state.", "The gap in r²SCAN+rVV10 is typically 20 to 30% too narrow, by our tests."], "caution": "Some of these results are doubtful; see the notes after them.", "values": {"stable_charges": null, "transition_levels": null, "formation_energy_with_fermi_level_at_valence_band_top_eV": null, "formation_energy_with_fermi_level_in_mid_gap_eV": null}, "structure": {"cell": {"a": 6.517, "b": 7.163, "c": 7.621, "beta": 114.42}, "sites": [["Hg", "4e", 0.004, 0.1311, 0.2725], ["N", "4e", 0.4135, 0.159, 0.0811], ["H", "4e", 0.2754, 0.6358, 0.9502], ["O", "4e", 0.1095, 0.6305, 0.9024], ["O", "4e", 0.213, 0.1049, 0.0384], ["O", "4e", 0.4266, 0.5722, 0.2977], ["O", "4e", 0.4434, 0.2005, 0.4961]], "relaxed_in": "r²SCAN+rVV10", "starting_structure": "a calculated one from the Materials Project"}, "ground_state": {"method": "r²SCAN+rVV10", "program": "our DFT code", "energy_above_hull_meV_per_atom": 0, "magnetic_order": "none"}, "notes_on_the_results": {"notes": ["The band edges are HSE06's, by our DFT code, 3.8 eV apart. Aligned by the mean electrostatic potential, HSE06's valence-band top lies 0.87 eV below r²SCAN+rVV10's, and its conduction-band bottom 0.54 eV above r²SCAN+rVV10's, whose gap is 2.37 eV with the supercell's settings. These values leave out spin–orbit coupling, which narrows the ground state's gap by 0.03 eV. Unless it is said below, a deep level stays put while those edges move, so its depth changes by that edge's shift.", "The defect's levels aren't settled, since at a charge of +1 a run didn't finish or didn't settle, and at a charge of −2 the whole cell rearranged. Started from the same rearrangement, the perfect supercell gains nothing that matters in PBEsol, so the rearrangement is the defect's own, and reaches too far for this cell.", "The study goes on without counting those runs of the defect, so none of the numbers below is settled. That leaves no calculated state at a charge of −2, though one there may be stable. It may lie far lower, so any formation energy below may be far too high, and any charge beyond those that were calculated is a guess. As the Fermi level rises through the gap, the defect's charge goes from +1 to 0. (+1/0) lies 1.12 eV above the valence-band top and 2.66 eV below the conduction-band bottom: its hole traps itself on and around one O (one with 1 N neighbour). That comes from the closed shell's own orbital, counted from the band edge, which avoids the self-interaction that spreads such a carrier. This level moves with that edge, so HSE06's shift is no part of its depth. This study doesn't try the perfect crystal, which may trap a hole as deeply by itself.", "At a charge of 0, it has 5 O at 1.99 to 2.16 Å and 1 H at 2.49 Å, where Hg had 2 O at 2.10 Å and 1 H at 2.54 Å, and lies 0.7 Å off the site. At a charge of +1 the defect has the trapped hole. 35% of its orbital is on one O, with 62% in all on two more O nearby. The first O's bond to N, of 1.27 Å, shortens by 0.02 Å.", "Formation energy, not settled: 0.66 eV with the Fermi level in mid-gap (−0.47 eV at the valence-band top and 0.66 eV at the conduction-band bottom), with chemical potentials, counted from the elements at 0 K, of −6.52 eV for Mg and −0.74 eV for Hg, in equilibrium with N₂ gas at 1000 K and 1 bar, solid H₂O from the Materials Project, solid HgO from the Materials Project and solid Mg(NO₃)₂·6H₂O from the Materials Project. By these energies the crystal can't form from H₂, N₂ and O₂ at 1000 K and 1 bar (−0.71 eV for H, −1.03 eV for N and −1.10 eV for O), so the growth that needs the least of those gases is taken, whether or not it is the best. Where the energy is below zero, the defect would form until it had moved the Fermi level.", "At a charge of +1 the defect can capture an electron from the conduction-band bottom, which frees 2.66 eV. Its luminescence isn't settled, since its levels aren't, so these numbers are only for information. The atoms then move, by 7.0 amu^½ Å in mass-weighted distance, and give 1.08 eV to phonons, so the emission peaks at 1.58 eV. Of that relaxation, 0.33 eV is the correction for the cell's size, mostly for the ions' polarisation beyond it. The motion and its forces are only those within the cell. By the forces that set off that motion, the phonons' mean energy is 63 meV, and so the Huang–Rhys factor is 17. That makes the band 0.61 eV wide at half its height in the cold, and 0.67 eV at 300 K. The two states' parabolas cross 0.58 eV up, which is the classical barrier to capture without light. Any error in HSE06's gap passes into these energies.", "At a charge of +1 at least one starting structure didn't settle, or rearranged the whole cell, and is left out.", "These further numbers aren't settled. A state at a charge of −2 isn't counted, since the whole cell rearranged. If it is counted, then by r²SCAN+rVV10's own states, at +2, 0 and −2, without the trapped one, (0/−2) lies 0.27 eV below the conduction-band bottom."], "on_the_method": {"known_error": "This sort of defect wasn't checked systematically, but donors' levels deeper than 0.1 eV were 0.4 eV from measured ones on average, and anion vacancies' 0.6 eV; formation energies were 0.5 eV off for Schottky and Frenkel pairs, nearly all in halides, and a like calculation of neutral oxygen vacancies was 0.8 eV off."}}, "run_times": {"this_property": ["Our DFT code, r²SCAN single point (28 atoms, 36 k-points): 7 s on 4 vCPUs (AMD EPYC 9R45).", "Our DFT code, r²SCAN single point (28 atoms, 120 k-points): 10 s on 16 vCPUs (AMD EPYC).", "Our DFT code, r²SCAN single point with band energies, 2 runs (28 atoms, 36 k-points): 8 s (bands at 16 k-points) and 14 s (bands at 92 k-points) on 16 vCPUs (AMD EPYC).", "Our DFT code, HSE06 single point with band energies (28 atoms, 36 k-points, bands at 1 k-point): 3.2 min on 16 vCPUs (Intel Xeon).", "Our DFT code, r²SCAN single point with band energies (28 atoms, 60 k-points, bands at 4 k-points): 12 s on 16 vCPUs (Intel Xeon).", "Our DFT code, r²SCAN DFPT Γ-point phonons, permittivity and Born charges with their ground state (28 atoms, 48 k-points, further k-points of its own for the field's response): 1.9 min on 16 vCPUs (Intel Xeon).", "pydefect, finite-size charge corrections, 23 runs: 2 to 8 s each on 4 vCPUs, summing to 69 s.", "Its runs, timed or not, include those on the perfect crystal, and any on an element, but not those behind its hull of competing phases."]}}